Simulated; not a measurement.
{"formula": "NiF3", "space_group": "C2/m", "property": "effective masses", "method": {"name": "r²SCAN+U+rVV10 without spin–orbit coupling or phonons, as the bare bands' conductivity masses, averaged over each edge's carriers at 300 K", "program": "The DFT code and BoltzTraP2 26.3.1"}, "notes": ["The layers lie in the ab plane.", "A carrier's mass is the harmonic mean over directions.", "The distance to the next band is the least at one k-point, among the states within 0.1 eV of the edge.", "The moments are held in their order, which a real crystal may have lost at 300 K. Another order, even of nearly the same energy, can halve or double a heavy mass.", "Values are capped at 50 mₑ. A heavier mass is only rough, and the interpolation's noise can make it far too light.", "These masses can depend strongly on the U, and with the same U two codes differed by a quarter in one of our tests. Real carriers in such a crystal may hop as small polarons, which are left out.", "The remaining notes are on the crystal's structure and ground state.", "In our tests on five chlorides and bromides, the gap in r²SCAN with a U was up to 1.5 eV too narrow. We have tested no fluoride, whose gap may be several eV too narrow.", "r²SCAN+U+rVV10 can choose the wrong magnetic order, or give one to a crystal that really has none."], "caution": "Some of these results are doubtful; see the notes after them.", "values": {"electron_mass_mₑ": 4.8, "electron_masses_by_direction_mₑ": {"along [101]": 2.3, "along b": 5.1, "at 4° from [10−1]": "over 50"}, "electron_mass_within_layers_mₑ": 5.8, "electron_density_of_states_mass_mₑ": 8.3, "effective_density_of_conduction_states_at_300_K_per_cm3": 6e+20, "distance_to_the_next_conduction_band_of_its_spin_eV": 0.28, "hole_mass_mₑ": 17, "hole_masses_by_direction_mₑ": {"at 8° from c": 8.3, "at 8° from the normal to the bc plane": 31, "along b": 44}, "hole_mass_within_layers_mₑ": 25, "hole_density_of_states_mass_mₑ": 16, "effective_density_of_valence_states_at_300_K_per_cm3": 1.7e+21, "distance_to_the_next_valence_band_of_its_spin_eV": 0.0}, "structure": {"cell": {"a": 5.097, "b": 8.31, "c": 4.79, "beta": 114.58}, "sites": [["Ni", "4g", 0, 0.1675, 0], ["F", "4i", 0.2215, 0, 0.2314], ["F", "8j", 0.2472, 0.3189, 0.2284]], "relaxed_in": "r²SCAN+U+rVV10 (U = 2.4 eV on Ni)", "starting_structure": "a guess, made by putting other elements into a known structure and scaling its cell"}, "ground_state": {"method": "r²SCAN+U+rVV10", "program": "dft", "energy_above_hull_meV_per_atom": 79, "magnetic_order": "antiferromagnetic"}, "notes_on_the_results": {"notes": ["Electrons: 2.31 mₑ along [101], 5.10 along b and 770 at 4° from [10−1], with a harmonic mean of 4.76. Within the layers the mass runs from 5.10 mₑ along b to 6.77 along a, with a harmonic mean of 5.82. Their density-of-states mass, with all bands and valleys, is 8.29 mₑ. At the edge's own wavevector, the next band of its spin lies 0.50 eV higher. Among the states within 0.1 eV of the edge, that vertical distance falls to about 0.28 eV.", "The gap of these bands, 1.18 eV, is well under HSE06's, 3.05, but HSE06 can overstate the gaps of such compounds, so either may be the nearer.", "The magnetic cell is twice as large as the crystal's primitive cell. That folds the bands, so the next band can be the same one, brought from another wavevector.", "The remaining notes are on the crystal's structure and ground state.", "The crystal lies 79 meV per atom above another structure of this formula, one from the Materials Project in space group R-3."], "on_the_method": {"known_error": "We have no test on magnets or on bands as narrow as its electrons' and holes', whose masses depend strongly on the functional and the U, and whose real carriers often hop as small polarons."}}, "run_times": {"this_property": ["r²SCAN+U+rVV10 single point with band energies, 5 runs (16 atoms, 256 k-points, spin-polarised): from 15 s (bands at 100 k-points) to 41 s (bands at 320 k-points) on 16 vCPUs (AMD EPYC), summing to 2.2 min.", "BoltzTraP2, band interpolation and Boltzmann transport (16 atoms, 8 bands, 371 irreducible k-points): 6 s on 4 vCPUs (AMD EPYC).", "Together these used 36 vCPU-minutes."]}}